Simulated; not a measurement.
{"material": "amorphous Sc₀.₇Y₀.₃O₁.₅ on 4H-SiC", "family": "amorphous insulators on GaN and silicon carbide", "design": {"channel": "4H-SiC", "host": "Sc", "guest": "Y", "share": 0.3, "nitrogen": 0}, "what": "one cell of amorphous Sc₀.₇Y₀.₃O₁.₅", "formula": "Sc28Y12O60", "method": "Quenched from the melt with the learned potential PET-MAD, which also gave the vibrations, and relaxed with its cell in r²SCAN (our DFT code). The gap with vibrations is from one snapshot, so its difference from the gap at rest is noisy. A gap is at Γ. It passes over one filled level for every 20 anions, and up to as many empty ones that are spread over fewer than ten atoms. Our DFT code is version 0.2.0, and VASP is version 6.6.1, in our patched build r10. PET-MAD gives forces in two ways, as the gradient of its energy and by a quicker direct prediction, which needn't agree with it. This cell was quenched with the gradient, and the glasses in the method's own check against measurements with the direct forces. The optical permittivity is from r²SCAN in VASP.", "check_against_measurements": {"summary": "Barriers for holes were compared with 18 photoemission values from three groups, mostly of simple oxides on GaN. A change of insulator within one group's values was 0.63 eV off, against 1.03 eV for predicting no change, but among the metal oxides alone it was hardly better than predicting no change. Barriers for electrons failed the same check (1.6 eV off, no better than no change), and oxynitrides, the interface's own dipole and the other properties are unchecked.", "properties": {"barrier for holes": {"bar": "missed, with an error in a change of 0.63 eV, where 0.5 was allowed and predicting no change gives 1.03", "least_change_taken_as_resolved": "0.65 eV"}}, "failed": {"barrier for electrons": "an error in a change of 1.63 eV, against a bar of 0.50 and 1.60 for predicting no change"}}, "known_limit": "Against 12 measured cases on GaN and SiC, ten of this method's conduction edges were within about 0.8 eV, as often high as low. MgO's was about 3 eV too low, and that of an oxide of Al and Ti 1.5 eV too high. So a change in the barrier for electrons between insulators was no better than predicting none.", "caveats": ["By our own rule, a cell is partly crystallised if its cations' strongest Bragg peak is over half a perfect crystal's. Glassy ones have 0.15 to 0.4 of it, and some lie between.", "The hybrid's gaps of these glasses can miss those of real films by about 2 eV either way. Silica's is 9.9 eV against a measured 8.9 (Afanas'ev and Stesmans, 2000), and MgO's barriers on GaN are 2.3 eV for holes and 0.1 for electrons, against a measured 1.2 and 2.8 (Supardan and colleagues, 2019)."], "quench_ps": 13.8, "partly_crystallised": false, "density_g_cm3": 4.157, "optical_permittivity_zz": 4.086, "gap_ev": {"r2scan": 4.207, "hse06": 5.371, "dielectric_dependent_pbe0": 6.078, "dielectric_dependent_pbe0_with_vibrations": 5.788}, "cations": {"Sc": {"anions_around": 5.714, "median_bond_angstrom": 2.1}, "Y": {"anions_around": 6.75, "median_bond_angstrom": 2.311}}, "largest_force_left_ev_angstrom": 0.029, "structure_from_learned_potential": {"lattice_angstrom": [[10.991, 0.0, 0.0], [0.0, 10.991, 0.0], [0.0, 0.0, 10.991]], "sites_fractional": [["Sc", 0.981, 0.6793, 0.1794], ["Sc", 0.6552, 0.2711, 0.5864], ["Sc", 0.7562, 0.6596, 0.9841], ["Y", 0.8277, 0.444, 0.766], ["Sc", 0.0652, 0.643, 0.6722], ["O", 0.2024, 0.1969, 0.2272], ["O", 0.737, 0.8802, 0.5006], ["Sc", 0.2639, 0.0192, 0.8949], ["O", 0.3002, 0.4138, 0.1716], ["O", 0.6036, 0.1154, 0.9393], ["O", 0.3819, 0.6093, 0.994], ["O", 0.7465, 0.3883, 0.3729], ["O", 0.2112, 0.5405, 0.621], ["Sc", 0.7657, 0.1047, 0.8388], ["O", 0.156, 0.6714, 0.2938], ["O", 0.9016, 0.787, 0.0327], ["O", 0.1477, 0.9023, 0.0008], ["O", 0.9691, 0.604, 0.8303], ["Y", 0.5142, 0.013, 0.0795], ["O", 0.4499, 0.6891, 0.7529], ["Y", 0.265, 0.2787, 0.027], ["O", 0.9695, 0.7192, 0.5298], ["Sc", 0.8351, 0.9747, 0.3864], ["O", 0.4441, 0.9441, 0.5804], ["Sc", 0.6111, 0.7367, 0.4818], ["O", 0.7001, 0.4492, 0.5957], ["Sc", 0.4682, 0.4718, 0.1116], ["Sc", 0.0563, 0.7732, 0.911], ["O", 0.9392, 0.5354, 0.2936], ["O", 0.5434, 0.37, 0.2461], ["O", 0.6924, 0.5703, 0.8435], ["O", 0.0045, 0.9923, 0.4796], ["O", 0.4543, 0.3432, 0.9905], ["Y", 0.5699, 0.7299, 0.2046], ["O", 0.9349, 0.3382, 0.8958], ["Sc", 0.4725, 0.7598, 0.9283], ["Sc", 0.5814, 0.4627, 0.405], ["Y", 0.3145, 0.5304, 0.8059], ["O", 0.7203, 0.1236, 0.4784], ["O", 0.178, 0.403, 0.8801], ["Sc", 0.0332, 0.4863, 0.9691], ["O", 0.7136, 0.274, 0.7711], ["O", 0.5166, 0.3026, 0.4698], ["O", 0.5248, 0.8367, 0.3611], ["O", 0.3433, 0.1803, 0.8364], ["Sc", 0.0401, 0.0037, 0.6648], ["Sc", 0.0866, 0.8191, 0.4032], ["Sc", 0.5204, 0.2564, 0.8469], ["O", 0.4878, 0.1013, 0.266], ["O", 0.9338, 0.8359, 0.2819], ["Sc", 0.8715, 0.9503, 0.1193], ["O", 0.9719, 0.4713, 0.6155], ["O", 0.9896, 0.0779, 0.1999], ["Sc", 0.1643, 0.0277, 0.1357], ["O", 0.9842, 0.848, 0.7457], ["O", 0.0591, 0.3579, 0.0981], ["O", 0.8817, 0.5523, 0.0688], ["O", 0.2831, 0.1281, 0.449], ["O", 0.8573, 0.0714, 0.9892], ["Sc", 0.1272, 0.3801, 0.5532], ["Sc", 0.6193, 0.0051, 0.5961], ["Y", 0.8474, 0.5485, 0.4738], ["O", 0.9452, 0.1261, 0.745], ["O", 0.1617, 0.2404, 0.6543], ["O", 0.1156, 0.1478, 0.9632], ["O", 0.6854, 0.6296, 0.3583], ["Sc", 0.9413, 0.2178, 0.0675], ["Y", 0.372, 0.9554, 0.3845], ["Sc", 0.8276, 0.8151, 0.6509], ["Y", 0.3725, 0.2703, 0.3207], ["O", 0.7292, 0.9547, 0.7307], ["O", 0.5418, 0.1529, 0.6712], ["O", 0.3989, 0.9045, 0.8563], ["O", 0.1883, 0.9435, 0.2991], ["O", 0.1156, 0.6428, 0.0505], ["O", 0.7385, 0.0085, 0.2334], ["O", 0.2564, 0.4176, 0.4185], ["O", 0.4145, 0.6136, 0.2551], ["O", 0.7952, 0.2863, 0.1513], ["Sc", 0.3265, 0.8286, 0.6906], ["Sc", 0.5767, 0.5598, 0.6952], ["Sc", 0.0713, 0.2446, 0.8152], ["Y", 0.3427, 0.1402, 0.64], ["O", 0.1972, 0.7191, 0.7881], ["O", 0.6458, 0.5653, 0.1104], ["O", 0.3301, 0.0749, 0.0593], ["O", 0.4943, 0.5949, 0.5174], ["O", 0.0445, 0.2928, 0.4107], ["O", 0.6305, 0.8031, 0.0186], ["Sc", 0.7818, 0.4592, 0.1975], ["Sc", 0.108, 0.1287, 0.3708], ["O", 0.4706, 0.4209, 0.7442], ["Sc", 0.2832, 0.6869, 0.1379], ["Y", 0.3078, 0.6093, 0.4421], ["Y", 0.6696, 0.205, 0.2917], ["Y", 0.1149, 0.4197, 0.2697], ["O", 0.723, 0.6763, 0.6207], ["O", 0.2168, 0.989, 0.711], ["O", 0.246, 0.7941, 0.5109], ["O", 0.4071, 0.8248, 0.1134]]}, "structure_after_r2scan": {"lattice_angstrom": [[10.765, -0.054, 0.407], [-0.054, 10.965, 0.109], [0.407, 0.109, 11.136]], "sites_fractional": [["Sc", 0.9816, 0.6787, 0.1808], ["Sc", 0.6698, 0.2701, 0.5766], ["Sc", 0.7691, 0.6549, 0.9769], ["Y", 0.8318, 0.436, 0.7723], ["Sc", 0.0622, 0.6529, 0.6736], ["O", 0.1929, 0.2008, 0.2336], ["O", 0.7268, 0.8785, 0.4866], ["Sc", 0.2679, 0.0219, 0.8981], ["O", 0.3, 0.4128, 0.1683], ["O", 0.6052, 0.1057, 0.9295], ["O", 0.3903, 0.6079, 0.9841], ["O", 0.7361, 0.3747, 0.3894], ["O", 0.2135, 0.5545, 0.6169], ["Sc", 0.7764, 0.0977, 0.8333], ["O", 0.156, 0.6805, 0.2868], ["O", 0.9028, 0.7831, 0.0348], ["O", 0.1403, 0.9052, 0.0073], ["O", 0.9649, 0.6029, 0.8418], ["Y", 0.515, 0.015, 0.0821], ["O", 0.459, 0.6976, 0.7455], ["Y", 0.2673, 0.2804, 0.0293], ["O", 0.9685, 0.7146, 0.5247], ["Sc", 0.8347, 0.9783, 0.37], ["O", 0.4461, 0.9525, 0.5753], ["Sc", 0.6072, 0.7303, 0.4742], ["O", 0.706, 0.446, 0.6057], ["Sc", 0.4745, 0.47, 0.1058], ["Sc", 0.0604, 0.7737, 0.9136], ["O", 0.9372, 0.5324, 0.2966], ["O", 0.5415, 0.3753, 0.254], ["O", 0.6935, 0.5689, 0.8427], ["O", 0.9897, 0.9835, 0.4854], ["O", 0.4704, 0.3278, 0.0009], ["Y", 0.5713, 0.7301, 0.1987], ["O", 0.9392, 0.3335, 0.9017], ["Sc", 0.4866, 0.7607, 0.9199], ["Sc", 0.5678, 0.4535, 0.4149], ["Y", 0.3122, 0.5377, 0.7968], ["O", 0.7248, 0.1201, 0.4669], ["O", 0.1851, 0.4049, 0.8875], ["Sc", 0.0329, 0.4836, 0.9748], ["O", 0.7273, 0.2637, 0.7615], ["O", 0.5025, 0.2881, 0.4804], ["O", 0.4833, 0.7999, 0.3692], ["O", 0.3433, 0.1856, 0.8359], ["Sc", 0.049, 0.9944, 0.663], ["Sc", 0.0811, 0.8193, 0.3986], ["Sc", 0.5268, 0.2527, 0.8449], ["O", 0.4781, 0.1012, 0.2687], ["O", 0.9311, 0.8336, 0.2781], ["Sc", 0.8649, 0.9453, 0.1132], ["O", 0.9716, 0.4814, 0.6204], ["O", 0.9683, 0.0763, 0.2116], ["Sc", 0.1558, 0.0306, 0.1413], ["O", 0.9843, 0.8353, 0.7366], ["O", 0.0541, 0.3573, 0.1053], ["O", 0.8818, 0.5513, 0.0793], ["O", 0.266, 0.1304, 0.4589], ["O", 0.8548, 0.0716, 0.9904], ["Sc", 0.1325, 0.3947, 0.5544], ["Sc", 0.6238, 0.005, 0.5951], ["Y", 0.8463, 0.5456, 0.4794], ["O", 0.9657, 0.1221, 0.7501], ["O", 0.1838, 0.272, 0.6636], ["O", 0.1142, 0.1494, 0.9765], ["O", 0.6838, 0.6184, 0.3506], ["Sc", 0.935, 0.2186, 0.0696], ["Y", 0.3624, 0.957, 0.3943], ["Sc", 0.8327, 0.8183, 0.6266], ["Y", 0.3633, 0.272, 0.3214], ["O", 0.7429, 0.9577, 0.7163], ["O", 0.5518, 0.1537, 0.6723], ["O", 0.4004, 0.9028, 0.8521], ["O", 0.1841, 0.9541, 0.3029], ["O", 0.1193, 0.6422, 0.0458], ["O", 0.7179, 0.9895, 0.2276], ["O", 0.2595, 0.4328, 0.4113], ["O", 0.4117, 0.6106, 0.2385], ["O", 0.7853, 0.2915, 0.1565], ["Sc", 0.3336, 0.8374, 0.6956], ["Sc", 0.5852, 0.5607, 0.6991], ["Sc", 0.0869, 0.2419, 0.8217], ["Y", 0.3541, 0.1616, 0.6341], ["O", 0.1992, 0.7224, 0.7868], ["O", 0.6466, 0.5661, 0.1079], ["O", 0.3286, 0.075, 0.0606], ["O", 0.4899, 0.5869, 0.5224], ["O", 0.0426, 0.2968, 0.4272], ["O", 0.6436, 0.798, 0.007], ["Sc", 0.7712, 0.4647, 0.2096], ["Sc", 0.0986, 0.13, 0.3819], ["O", 0.4731, 0.4206, 0.7526], ["Sc", 0.2866, 0.685, 0.129], ["Y", 0.3147, 0.6295, 0.4318], ["Y", 0.6603, 0.201, 0.2938], ["Y", 0.1114, 0.416, 0.2724], ["O", 0.722, 0.6784, 0.6081], ["O", 0.2208, 0.9986, 0.7187], ["O", 0.2336, 0.8067, 0.51], ["O", 0.4143, 0.8249, 0.1036]]}, "run_times": ["r²SCAN and HSE06 on the channel's crystal in our DFT code (8 atoms): 8 s on 16 vCPUs (Intel Xeon).", "melt and quench of the insulator on the channel with PET-MAD, 10 runs (280 atoms): 1,097 to 1,661 s each on 16 vCPUs (AMD EPYC).", "r²SCAN relaxation of the stack in our DFT code, 10 runs (376 atoms): 222 to 621 s each on 16 vCPUs (AMD EPYC, Intel Xeon).", "melt, quench and vibrations of the glass with PET-MAD, on its energy's gradient, 6 runs (100 atoms): 3,804 to 4,006 s each on 4 vCPUs (AMD EPYC).", "r²SCAN relaxation of the glass in our DFT code, 6 runs (100 atoms): 79 to 200 s each on 16 vCPUs (AMD EPYC, Intel Xeon).", "levels of the glass in our DFT code, once with HSE06 and twice with dielectric-dependent PBE0, 6 runs (100 atoms): 194 to 535 s each on 16 vCPUs (AMD EPYC, Intel Xeon)."]}